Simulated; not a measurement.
{"formula": "Mg2Rh3Sb", "space_group": "P-3m1", "property": "optical response and colour of a metal", "method": {"name": "r²SCAN", "program": "dft", "known_error": "In our tests on 21 metals, its reflectance near 633 nm missed the measured one by 4 percentage points in the median, but by 19 to 28 in copper, TiN and AuAl₂, and in an earlier test by 38 in VN."}, "notes": ["The spectrum is that of independent particles, without local fields or spin–orbit coupling. The free electrons' damping isn't calculated, but taken as 0.1 eV. The transitions between bands are smeared by 0.1 eV, and their lifetimes, which would smooth peaks and dips, are left out.", "A reflectance is a flat surface's at normal incidence, and the colour is that of its mirror reflection in daylight. They and ε are means over polarisations. The film is free-standing and has that mean ε, and the sunlight is AM1.5G. The sphere is far smaller than the wavelength, and a value for a range is a mean over photon energy.", "The lowest plasmon is taken as the first energy at which ε₁ rises through zero with an ε₂ under 2, or under 5 if that zero is sharp. The strongest peak of energy loss can lie far higher. Over 8 eV ε₁ often grazes zero, so the plasmon can be many eV wide, and another zero could have counted. Its energy hasn't been tested against measurement."], "values": {"unscreened_plasma_energy_of_free_electrons_eV": 4.04, "least_unscreened_plasma_energy_over_polarisations_eV": 3.95, "polarisation_of_plasmon_and_onset": "none, as they are those of the mean ε", "lowest_plasmon_eV": 18.07, "interband_onset_eV": null, "reflectance_percent": {"450 nm": 47, "550 nm": 50, "633 nm": 50, "650 nm": 50}, "permittivity_at_633_nm": {"ε1": 2.6, "ε2": 18}, "interband_ε2": {"0.5 eV": 29, "0.75 eV": 34, "1 eV": 29, "1.25 eV": 21, "1.5 eV": 19, "2 eV": 18, "3 eV": 11, "5 eV": 7.5}, "colour_CIELAB": {"L*": 76, "a*": -2, "b*": 2, "C*": 3}, "sunlight_absorbed_by_an_opaque_piece_percent": 47, "daylight_through_a_10_nm_film_percent": 26, "width_of_hyperbolic_range_eV": 0.0, "absorption_of_a_small_sphere_in_water_um2_per_um3": {"400 to 700 nm": 17, "700 to 1350 nm": 6.5}, "mean_interband_ε2_from_800_to_2500_nm": 27}, "structure": {"cell": {"a": 4.424, "c": 5.396}, "sites": [["Mg", "2d", "1/3", "2/3", 0.1518], ["Rh", "1a", 0, 0, 0], ["Rh", "2d", "1/3", "2/3", 0.6573], ["Sb", "1b", 0, 0, 0.5]], "relaxed_in": "r²SCAN", "starting_structure": "a calculated one from the Open Quantum Materials Database"}, "ground_state": {"method": "r²SCAN", "program": "dft", "energy_above_hull_meV_per_atom": 0, "magnetic_order": "none"}, "notes_on_the_results": {"notes": ["The free electrons' plasma energy is 4.04 eV (3.9 across c and 4.2 along c). The mean ε₁ first rises through zero at 1.32 eV, but with an ε₂ of 21 that is too damped to count as a plasmon. The lowest zero that is sharp, or has little loss, is the plasmon at 18.07 eV.", "Up to 8 eV, the mean ε₂ of the transitions between bands has local peaks of 34 at 0.7 eV and 8.8 at 4.7 eV. It is already over 1 at 0.3 eV, the lowest energy that is looked at, so no onset is given. A clear window, in which it stays under 1 just above the plasmon, is looked for only where the plasmon lies under 5 eV.", "At 633 nm, depending on the polarisation, it reflects 50% across c and 48% along c, a contrast of 3 points by the unrounded values.", "Between 0.5 and 5 eV, a small sphere of it in water absorbs with its most prominent peak at 3.96 eV, where its cross-section for each volume is 46 μm² per μm³ and ε is 0.18 + 6.8i for the polarisation that absorbs most. The sphere's plasmon needs ε₁ near −3.5 and a small ε₂.", "From 7.27 eV to 8 eV, the highest that is looked at, ε₁ is negative for one polarisation and positive for another, and that is the widest of several such stretches. But to count as hyperbolic it has to be larger in size than ε₂ in both, and no such range is 0.05 eV wide. Within that stretch it comes nearest at 7.60 eV, where ε is 1.3 + 4.8i across c and −0.87 + 6.0i along c."]}, "run_times": {"this_property": ["r²SCAN single point with independent-particle optics (6 atoms, 800 k-points, 88 bands, k·p interpolation between the k-points): 67 s on 4 vCPUs (AMD EPYC)."]}}